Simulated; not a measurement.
{"conductor": "ZrN (rock salt)", "boundary": "Σ51 (117)[1-10] symmetric tilt boundary", "disorientation_deg": 22.8, "series": ["The resistance of grain boundaries in ZrN (rock salt): symmetric tilt about [1-10]", "The resistance of the Σ51 (117)[1-10] symmetric tilt boundary in cubic conductors"], "method": "Landauer transmission at zero bias between two semi-infinite perfect crystals, from plane-wave PAW DFT in our DFT code, in r²SCAN, PBEsol and LAK (the meta-GGA of Lebeda, Aschebrock and Kümmel), all on one structure. The junction's potential comes from a slab of 170 atoms, with about 15 Å or more of each crystal, k-points that span 57 Å or more, Fermi–Dirac occupations at 300 K and no search for lower electronic states. Each crystal's potential comes from a bulk run of its own. The plane waves fade out smoothly around 510 eV in r²SCAN, 480 eV in PBEsol and 570 eV in LAK. The conductance per area, G, is averaged over the electrons' energies at 300 K, with the atoms at rest, and is summed over 343 inequivalent k-points in r²SCAN, on a fixed mesh of 36×36. With G₁ and G₂ the perfect crystals' ballistic conductances, the specific resistance is 1/G − (1/G₁ + 1/G₂)/2, a formula that takes the arriving electrons' directions to be randomised. 1 fΩ m² is 10⁻¹⁵ Ω m². In r²SCAN, PBEsol and LAK we left out the program's second self-consistent run, at 300 K and on refined k-points.", "structure_found_by": "The clean boundary is flat, ordered and at 0 K. 3,443 trials on interatomic potentials, ranked by the learned potential PET-MAD, proposed its forms, at the crystal's own composition. r²SCAN relaxed the best in a periodic bicrystal, whose boundaries are about 13 Å apart, and this is the lowest that ended soundly, or the simplest that ties with it. It was then set between two perfect crystals at r²SCAN's lattice, which were held at the offset of that bicrystal's grains, and r²SCAN relaxed the 25 Å between them again, in a slab with about 7 Å or more of each.", "tests": "On 15 ordered grain boundaries in 11 conductors, 25 Å of each crystal in the slab changed the resistance by at most 0.5%. Relaxing a region about 10 Å thicker around each of those boundaries changed its resistance by at most 2%. As a second code, SIESTA with TBtrans repeated 200 of our smaller ordered boundaries in PBEsol, on the same structures and by the same formula. Of those, 95 had a guest, and 183 were drawn at random. It gave no result on 2 more. Our DFT code's whole resistance differed from SIESTA's by a median 1.3%, and by at most 20%.", "lab_check": "We found no usable measurement of the resistance of a boundary or fault in such a compound. On elemental metals' clean boundaries this method missed its lab check, as in earlier studies, since real polycrystals resisted up to several times as much.", "doubts": ["Some of these results are doubtful; see the notes after them."], "results": {"r²SCAN": {"specific_resistance_fOhm_m2": 1.47, "conductance_per_fOhm_m2": 0.4159, "perfect_crystal's_ballistic_conductance_per_fOhm_m2": 1.07, "percent_of_channels_reflected": 61.2, "change_in_the_resistance_on_every_other_k_point_percent": 0.1}, "PBEsol": {"specific_resistance_fOhm_m2": 1.42, "conductance_per_fOhm_m2": 0.4243, "perfect_crystal's_ballistic_conductance_per_fOhm_m2": 1.07, "percent_of_channels_reflected": 60.3, "program's_estimate_of_the_k_sum's_error_in_the_conductance_percent": 0.5}, "LAK": {"specific_resistance_fOhm_m2": 1.49, "conductance_per_fOhm_m2": 0.4135, "perfect_crystal's_ballistic_conductance_per_fOhm_m2": 1.07, "percent_of_channels_reflected": 61.4, "change_in_the_resistance_on_every_other_k_point_percent": 0.2}}, "range_across_methods_as_percent_of_their_mean": 4.5, "resistivity_that_one_such_boundary_across_a_line_every_10_nm_would_add_uOhm_cm": {"r²SCAN": 14.7, "PBEsol": 14.2, "LAK": 14.9}, "copper_calculated_likewise": {"boundary": "Σ5 (210)[001] symmetric tilt boundary", "specific_resistance_fOhm_m2": {"r²SCAN": 0.142, "PBEsol": 0.14, "LAK": 0.146}, "this_boundary's_over_that": {"r²SCAN": 10, "PBEsol": 10, "LAK": 10}}, "the_boundary": {"about": "In r²SCAN, for the clean boundary in the periodic bicrystal. A bond joins unlike atoms within 2.87 Å. An atom is disturbed if its neighbours lie, as a root mean square, over a tenth of the shortest bond from their places in either grain.", "lattice_constants_A": [4.586, 4.586, 4.586], "energy_J_m2": 2.27, "excess_volume_A3_per_A2": 0.86, "repeat's_area_A2": 37.5, "the_boundary's_plane_is": "no mirror or glide plane", "disturbed_atoms_per_nm2": 50.6, "net_bonds_missing_per_nm2": 21.3, "shortest_distances_A": {"bicrystal": {"N–N": 3.04, "N–Zr": 2.01, "Zr–Zr": 3.06}, "bulk": {"N–N": 3.24, "N–Zr": 2.29, "Zr–Zr": 3.24}}}, "its_electrons": {"method": "r²SCAN", "percent_reflected_at_0.15_eV_below_the_Fermi_level_at_it_and_0.15_eV_above": [63, 61, 60]}, "structure": {"repeat_in_the_plane_A": [[3.2427, 0.0, 0.0], [1.6214, 11.5788, 0.0]], "lower_crystal": {"fills_the_heights_below_A": 0.355, "vectors_A": [[-3.2427, 0.0, 0.0], [1.6214, -11.5788, 0.0], [0.0, 3.1785, 0.6422]], "atoms_A": [["Zr", 3.243, -2.712, 3.727], ["N", 3.243, 0.013, 6.616]]}, "atoms_between_A": [["Zr", 3.243, 4.555, 0.53], ["N", 1.621, 6.148, 0.811], ["Zr", 3.243, 7.729, 1.166], ["N", 1.621, 9.324, 1.469], ["Zr", 3.243, 10.91, 1.815], ["N", 3.243, 0.924, 2.113], ["Zr", 1.621, 2.511, 2.441], ["N", 3.243, 4.1, 2.768], ["Zr", 1.621, 5.697, 3.058], ["N", 3.243, 7.277, 3.435], ["Zr", 1.621, 8.874, 3.728], ["N", 3.243, 10.455, 4.064], ["Zr", 3.243, 0.462, 4.365], ["N", 1.621, 2.057, 4.685], ["Zr", 3.243, 3.651, 5.002], ["N", 1.621, 5.243, 5.284], ["Zr", 3.243, 6.825, 5.687], ["N", 1.621, 8.423, 5.986], ["Zr", 3.243, 10.002, 6.303], ["N", 0.0, 0.014, 6.632], ["Zr", 1.621, 1.609, 6.924], ["N", 3.243, 3.196, 7.238], ["Zr", 1.621, 4.782, 7.528], ["N", 3.243, 6.357, 7.945], ["Zr", 1.621, 7.967, 8.245], ["N", 3.243, 9.547, 8.563], ["Zr", 1.621, 11.12, 8.904], ["N", 1.621, 1.162, 9.195], ["Zr", 3.243, 2.814, 9.509], ["N", 1.621, 4.358, 9.784], ["Zr", 3.243, 5.9, 10.059], ["N", 1.621, 7.383, 10.622], ["Zr", 3.243, 8.988, 10.821], ["N", 1.621, 10.688, 11.039], ["Zr", 1.621, 0.795, 11.449], ["N", 3.243, 2.213, 11.553], ["Zr", 1.621, 10.171, 13.16], ["N", 3.243, 8.597, 13.171], ["Zr", 3.243, 3.421, 13.237], ["Zr", 1.621, 7.038, 13.396], ["N", 3.243, 5.554, 13.68], ["N", 3.243, 2.154, 14.796], ["Zr", 1.621, 0.744, 14.893], ["N", 1.621, 10.681, 15.289], ["Zr", 3.243, 9.025, 15.496], ["N", 1.621, 7.375, 15.668], ["Zr", 3.243, 5.784, 15.999], ["N", 1.621, 4.315, 16.513], ["Zr", 3.243, 2.768, 16.829], ["N", 1.621, 1.124, 17.146], ["Zr", 1.621, 11.092, 17.43], ["N", 3.243, 9.507, 17.761], ["Zr", 1.621, 7.897, 18.013], ["N", 3.243, 6.324, 18.315], ["Zr", 1.621, 4.786, 18.745], ["N", 3.243, 3.179, 19.063], ["Zr", 1.621, 1.58, 19.403], ["N", 0.0, -0.018, 19.683], ["Zr", 3.243, 9.966, 20.008], ["N", 1.621, 8.38, 20.282], ["Zr", 3.243, 6.801, 20.621], ["N", 1.621, 5.218, 20.988], ["Zr", 3.243, 3.626, 21.294], ["N", 1.621, 2.033, 21.625], ["Zr", 3.243, 0.437, 21.942], ["N", 3.243, 10.424, 22.238], ["Zr", 1.621, 8.837, 22.569], ["N", 3.243, 7.249, 22.878], ["Zr", 1.621, 5.668, 23.211], ["N", 3.243, 4.078, 23.542], ["Zr", 1.621, 2.485, 23.853], ["N", 3.243, 0.898, 24.197], ["Zr", 3.243, 10.877, 24.476], ["N", 1.621, 9.295, 24.83], ["Zr", 3.243, 7.701, 25.137], ["N", 1.621, 6.116, 25.462]], "upper_crystal": {"fills_the_heights_above_A": 25.621, "vectors_A": [[3.2427, 0.0, 0.0], [-1.6214, 11.5788, 0.0], [0.0, -3.1785, 0.6422]], "atoms_A": [["Zr", 1.621, 14.291, 16.792], ["N", 1.621, 11.566, 19.681]]}}, "notes_on_the_results": {"doubts": ["In the transmission's longer slab r²SCAN leaves a force of 0.21 eV/Å on a relaxed atom."]}, "run_times": ["r²SCAN relaxation between two leads, in our DFT code (120 atoms): 369 s on 32 vCPUs (Intel Xeon).", "r²SCAN transmission in our DFT code (170 atoms): 96 s on one H100.", "PBEsol transmission in our DFT code (170 atoms): 88 s on one H100.", "LAK transmission in our DFT code (170 atoms): 129 s on one H100."]}